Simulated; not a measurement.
{"what": "The least recoil energy that knocks N off a surface, as in sputtering and in the ion step of plasma atomic layer etching", "surface": "bare TiN(100), then modified (added O: 12 in the cell, or 16.8 per nm²)", "kick": "It's given to the N atom, along the outward normal.", "series": "Other records change the material, its ending, the modifier, its coverage, the kicked atoms or the angle.", "method": "Born–Oppenheimer molecular dynamics in plane-wave PAW DFT, with r²SCAN in VASP, a cutoff of 400 eV and no dipole correction. So these trajectories have PREC = Accurate, a tolerance of 2e-6 eV for the electrons, and steps at most two thirds as long. The cell has a shifted 2×2 mesh, Gaussian smearing of 0.2 eV, whose free energy it follows, and the PAW files N, O and Ti_pv.", "search": "The kicked atoms are given one common velocity, and the rest start still, at 0 K. Velocity Verlet moves them on VASP's forces, with no thermostat and a time step that keeps each move under about 0.1 Å. As bonds stretch, the electrons are solved again from spin-polarised starts, and a lower state is taken. A trial near the threshold then goes back to about where that state became the lower. The energy that it still gains is added to the outward motion of the kicked atoms and their ligands. A trial ends once the leading atom has turned back, or has come clear, with whatever it carries, by 2.5 Å more than the covalent radii's sum and at least 4 Å, or by 0.8 Å less once it's over the whole slab and pulled by under 0.2 eV/Å. One that does neither in 1.6 ps or 1,050 steps, or that nears the slab's next image, counts as not leaving. One that is clear counts as leaving if it has energy to spare. That is its kinetic energy along the normal, less the binding that remains and the numerical drift of the total energy, of which a hot molecule, or one with atoms that weren't kicked, is charged only its rise's share. The binding comes from the slab and the fragment calculated apart, each neutral and as it stands. Kicks are tried until one that takes it off and one that doesn't lie within 6%. That assumes that a stronger kick never does less, which can fail where the atom runs into others or can take them with it.", "limits": "This is one site and one direction, and counts only the first flight. What leaves is taken to be neutral, and the electrons stay in their lowest state that was found. Their total spin is free to change, which a real flight may be too quick for, and would then cost more. There are no vibrations, which would spread the threshold, and no spin–orbit coupling, which would lower it for a heavy open-shell atom. It isn't the ion energy at which sputtering begins, since an ion passes on only part of its energy, and that has to be turned outwards.", "check_against_measurements": "Three thresholds in r²SCAN were checked against electron-beam damage. A threshold's largest part is the energy to free an atom, which was checked by 24 elements' cohesive energies, without zero-point or spin–orbit terms. In r²SCAN those are a mean of 0.36 eV (6%) off, and the differences between elements 0.51 eV (25%), of which 94% have the right sign. The three thresholds meet the marks that were set beforehand, and those differences miss theirs, of 20%. Neither check has a surface of this sort, so it's unchecked.", "slab": "Ti₃₂N₃₂O₁₂, over 71 Å². The slab was cut from the bulk crystal, with 4 atomic layers. The lowest 2 are held at the bulk's places. The modified layer is the lowest, in r²SCAN+rVV10 in our DFT code, of those that learned potentials proposed after 16,391 trial structures. A plasma leaves a layer that is less ordered, and often thicker. Its lattice is r²SCAN+rVV10's, from our DFT code. Its free atoms were relaxed in r²SCAN in VASP, to a largest force of 0.04 eV/Å.", "threshold_in_r²SCAN": {"no_threshold": "The search was stopped unfinished, for want of computing time. A kick of 0.5538 eV took the N off, as N₂. The threshold may be much lower."}, "the_kicked_atoms": {"about": "In r²SCAN, before the kick. Bonds are judged by distance, up to 1.25 times the covalent radii's sum, but none is counted between a compound's cations, and only one for an H on a non-metal. Bader's charges scatter by about 0.1 e between like atoms.", "kicked_mass_Da": 14.0, "depth_of_the_N_under_the_highest_atom_Å": 0.0, "bonds_to_the_rest_Å": {"N–N": [1.11]}, "Bader_charges_e": {"the_kicked_N": 0.12, "mean_of_the_atoms_that_hold_it": {"N": -0.13}}}, "frozen_removal_energy": {"about": "The energy to take the kicked atoms far away with every atom frozen, theirs and the slab's, as single points on the r²SCAN structure. The slab and the free atoms are each neutral, and each the lowest that a few starting spins led to. The other methods start from r²SCAN's electronic states, and only rVV10 has long-range dispersion. Nothing relaxes, so it's more than a desorption energy.", "eV": {"r²SCAN": 9.32, "r²SCAN+rVV10": 9.37, "PBEsol": 10.5, "RPBE": 9.71}, "the_methods": "agree that it costs energy", "spread_eV": 1.18, "spread_%_of_r²SCAN's": 12.6, "moments_in_r²SCAN_μB": {"free N": 3, "the slab that is left": 2.67}, "note": "The slab that is left has 2.6 μB in PBEsol and 2.6 μB in RPBE."}, "trials_in_r²SCAN": [{"kick_eV": 0.5538, "outcome": "N₂ leaves", "after_fs": 275, "steps_calculated": 213, "highest_rise_Å": 2.12, "binding_that_remains_eV": 0.01, "spare_eV": 0.02, "drift_of_the_total_energy_%_of_the_kick": 3.0}, {"kick_eV": 0.6522, "outcome": "N₂ leaves", "after_fs": 209, "steps_calculated": 169, "highest_rise_Å": 2.09, "kinetic_energy_along_the_normal_eV": 0.09, "binding_that_remains_eV": 0.01, "spare_eV": 0.07, "drift_of_the_total_energy_%_of_the_kick": 2.8}, {"kick_eV": 1.087, "outcome": "N₂ leaves", "after_fs": 130, "steps_calculated": 120, "highest_rise_Å": 2.08, "kinetic_energy_along_the_normal_eV": 0.3, "binding_that_remains_eV": 0.01, "spare_eV": 0.28, "drift_of_the_total_energy_%_of_the_kick": 1.9}, {"kick_eV": 1.481, "outcome": "N₂ leaves", "after_fs": 106, "steps_calculated": 105, "highest_rise_Å": 2.06, "kinetic_energy_along_the_normal_eV": 0.49, "binding_that_remains_eV": 0.01, "spare_eV": 0.46, "drift_of_the_total_energy_%_of_the_kick": 3.5}], "tests_of_the_method": {"The frozen removal energy in r²SCAN on a shifted 4×4 mesh": {"eV": 9.32, "difference_eV": -0.01, "difference_%": -0.1}}, "structure": {"about": "In Å, with atoms counted from 0.", "cell": [[8.449, 0.0, 0.0], [0.0, 8.449, 0.0], [0.0, 0.0, 25.7]], "symbols": ["Ti", "Ti", "Ti", "Ti", "Ti", "Ti", "Ti", "Ti", "N", "N", "N", "N", "N", "N", "N", "N", "Ti", "Ti", "Ti", "Ti", "Ti", "Ti", "Ti", "Ti", "N", "N", "N", "N", "N", "N", "N", "N", "Ti", "Ti", "Ti", "Ti", "N", "N", "N", "N", "Ti", "Ti", "Ti", "Ti", "N", "N", "N", "N", "Ti", "Ti", "Ti", "Ti", "N", "N", "N", "N", "Ti", "Ti", "Ti", "Ti", "N", "N", "N", "N", "O", "O", "O", "O", "O", "O", "O", "O", "O", "O", "O", "O"], "positions": [[2.112, 4.224, 2.0], [4.224, 6.336, 2.0], [2.112, 0.0, 2.0], [4.224, 2.112, 2.0], [6.336, 4.224, 2.0], [0.0, 6.336, 2.0], [6.336, 0.0, 2.0], [0.0, 2.112, 2.0], [4.224, 4.224, 2.0], [6.336, 6.336, 2.0], [4.224, 0.0, 2.0], [6.336, 2.112, 2.0], [0.0, 4.224, 2.0], [2.112, 6.336, 2.0], [0.0, 0.0, 2.0], [2.112, 2.112, 2.0], [4.224, 4.224, 4.112], [6.336, 6.336, 4.112], [4.224, 0.0, 4.112], [6.336, 2.112, 4.112], [0.0, 4.224, 4.112], [2.112, 6.336, 4.112], [0.0, 0.0, 4.112], [2.112, 2.112, 4.112], [6.336, 4.224, 4.112], [0.0, 6.336, 4.112], [6.336, 0.0, 4.112], [0.0, 2.112, 4.112], [2.112, 4.224, 4.112], [4.224, 6.336, 4.112], [2.112, 0.0, 4.112], [4.224, 2.112, 4.112], [6.339, 4.283, 6.406], [0.001, 6.334, 6.34], [6.337, -0.055, 6.279], [0.001, 2.11, 6.446], [0.009, 4.233, 6.179], [2.113, 6.34, 6.225], [-0.005, -0.01, 6.184], [2.112, 2.112, 6.275], [-1.0, 5.083, 9.474], [1.085, 7.532, 9.443], [-0.055, 2.058, 10.315], [2.111, 2.15, 8.464], [2.165, 4.119, 8.283], [8.501, 10.456, 13.814], [4.334, 2.018, 12.704], [4.223, 2.066, 8.389], [10.563, 4.282, 6.409], [4.224, 6.334, 6.34], [10.562, -0.053, 6.28], [4.225, 2.111, 6.446], [4.232, 4.233, 6.18], [6.337, 6.34, 6.225], [4.219, -0.01, 6.184], [6.336, 2.112, 6.274], [3.222, 5.083, 9.477], [5.309, 7.529, 9.441], [4.196, 2.062, 10.314], [6.336, 2.151, 8.451], [6.39, 4.119, 8.28], [12.95, 10.46, 13.802], [8.435, 2.014, 12.705], [8.447, 2.065, 8.389], [10.591, 2.011, 10.339], [6.287, 0.075, 8.22], [0.009, 6.347, 8.385], [2.062, 0.075, 8.22], [8.318, 3.951, 10.576], [0.159, 0.126, 10.533], [4.387, 8.574, 10.531], [4.232, 6.344, 8.385], [2.123, 6.309, 10.301], [-2.093, 2.012, 10.34], [6.349, 6.308, 10.3], [4.096, 3.954, 10.577]], "held_atoms": [0, 1, 2, 3, 4, 5, 6, 7, 8, 9, 10, 11, 12, 13, 14, 15, 16, 17, 18, 19, 20, 21, 22, 23, 24, 25, 26, 27, 28, 29, 30, 31], "kicked_atoms": [45], "direction_of_the_kick": [0, 0, 1], "moves_of_over_0.2_Å_by_the_end_of_the_trial_at_0.5538_eV": {"N 45": [-0.09, 0.03, 2.09], "N 62": [-0.02, 0.04, 2.12]}}, "run_times": ["r²SCAN relaxation in VASP (76 atoms): 2,101 s on 32 vCPUs (AMD EPYC).", "single point in VASP (r²SCAN), 8 runs (74 to 76 atoms): 247 to 4,435 s each on 32 vCPUs (AMD EPYC, Intel Xeon).", "single points of a free atom or molecule in VASP, in several spin states (r²SCAN), 5 runs (1 to 2 atoms): 18 to 81 s each on 16 vCPUs (AMD EPYC, Intel Xeon).", "a leg of a r²SCAN trajectory in VASP, 16 runs (76 atoms): 2,635 to 10,253 s each on 32 vCPUs (AMD EPYC, Intel Xeon).", "single points in VASP (r²SCAN, r²SCAN+rVV10, PBEsol, RPBE), 2 runs (75 to 76 atoms): 380 to 2,442 s each on 32 vCPUs (AMD EPYC).", "single points of a free atom or molecule in VASP, in several spin states (r²SCAN, r²SCAN+rVV10, PBEsol, RPBE) (1 atoms): 28 s on 16 vCPUs (AMD EPYC).", "r²SCAN single point in VASP, with Bader's charges by critic2 (76 atoms): 336 s on 32 vCPUs (Intel Xeon)."]}